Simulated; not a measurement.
{"formula": "ZrTiS6", "space_group": "Pm", "property": "effective masses", "method": {"name": "r²SCAN+rVV10 without spin–orbit coupling or phonons, as the bare bands' conductivity masses, averaged over each edge's carriers at 300 K", "program": "The DFT code and BoltzTraP2 26.3.1"}, "notes": ["The layers lie in the ab plane.", "A carrier's mass is the harmonic mean over directions.", "The distance to the next band is the least at one k-point, among the states within 0.1 eV of the edge.", "Coordinates of k are in the reciprocal axes of the conventional cell."], "caution": "Some of these results are doubtful; see the notes after them.", "values": {"electron_mass_mₑ": 1.0, "electron_masses_by_direction_mₑ": {"along b": 0.44, "at 5° from a": 1.8, "at 5° from the normal to the ab plane": 5.8}, "electron_mass_within_layers_mₑ": 0.71, "electron_density_of_states_mass_mₑ": 1.5, "effective_density_of_conduction_states_at_300_K_per_cm3": 4.4e+19, "conduction_bottom_at": "zone-boundary point k = (0, 0, 0.5)", "distance_to_the_next_conduction_band_eV": 0.46, "hole_mass_mₑ": 0.86, "hole_masses_by_direction_mₑ": {"along a": 0.43, "along b": 0.91, "normal to the ab plane": 24}, "hole_mass_within_layers_mₑ": 0.58, "hole_density_of_states_mass_mₑ": 1.7, "effective_density_of_valence_states_at_300_K_per_cm3": 5.7e+19, "valence_top_at": "Γ", "distance_to_the_next_valence_band_eV": 0.05}, "structure": {"cell": {"a": 5.079, "b": 3.523, "c": 8.921, "beta": 97.37}, "sites": [["Zr", "1a", 0, 0, 0], ["Ti", "1b", 0.4313, 0.5, 0.6927], ["S", "1a", 0.1923, 0, 0.528], ["S", "1a", 0.476, 0, 0.8923], ["S", "1a", 0.5917, 0, 0.5251], ["S", "1b", 0.248, 0.5, 0.1791], ["S", "1b", 0.8409, 0.5, 0.1833], ["S", "1b", 0.9517, 0.5, 0.7878]], "relaxed_in": "r²SCAN+rVV10", "starting_structure": "a calculated one from the Materials Project"}, "ground_state": {"method": "r²SCAN+rVV10", "program": "dft", "energy_above_hull_meV_per_atom": 17, "magnetic_order": "none"}, "notes_on_the_results": {"notes": ["The gap of these bands, 0.87 eV, is well under HSE06's with spin–orbit coupling, 1.47, so their edges may be other states than the real ones, or have other shapes.", "The remaining notes are on the crystal's structure and ground state.", "At its size, the gap in r²SCAN+rVV10 is typically 20 to 40% too narrow, by our tests, and can be under half the real one."], "on_the_method": {"known_error": "These bands' gap is far from HSE06's, which our tests don't cover, and a light band's mass can then be off by a factor of two or more."}}, "run_times": {"this_property": ["r²SCAN+rVV10 single point with band energies, 5 runs (8 atoms, 150 k-points): from 9 s (bands at 102 k-points) to 15 s (bands at 320 k-points) on 16 vCPUs (AMD EPYC), summing to 56 s.", "BoltzTraP2, band interpolation and Boltzmann transport (8 atoms, 5 bands, 547 irreducible k-points): 5 s on 4 vCPUs (AMD EPYC).", "Together these used 15 vCPU-minutes."]}}